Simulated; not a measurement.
{"formula": "PuP2H8Cl6", "space_group": "Fm-3m", "property": "relaxed structure and formation energy", "method": {"name": "r²SCAN+rVV10", "program": "dft", "known_error": "On molecular and organic crystals with hydrogen in our tests, none with a Hubbard U, it put 14 formation energies 0.1 eV per atom below their measured enthalpies, and made volumes 5% too small, on average."}, "notes": ["A learned potential took the relaxation's first steps, and DFT finished it. No distortion of lower symmetry was looked for, except any that an order of spins or orbitals brings, so the crystal may be unstable against one.", "The values with spin–orbit coupling rest on a further run, with no atom moved and the spins started along c. All the others leave it out. With Pa to Cm we haven't tested the coupling's effect on the formation energy against measurement, and it can differ much between functionals and between programs.", "The hull is built from a list of measured and predicted phases of these elements, in the same method. Most of those were relaxed by a learned potential and then loosely by DFT, which in a few left the potential's cell as it was.", "In our tests the cohesive energies of Th to Cm missed by up to 1 eV per atom.", "The density takes Pu's mass number as 244.", "The formation energy leaves out zero-point energy, which matters with so much hydrogen.", "The cohesive energy is relative to free atoms, and not to free molecules.", "Our list of phases has no other structure of this formula, so none was compared.", "A partly filled 5f shell has several states in r²SCAN, and a calculation can end in one that is up to 0.1 eV per atom above the lowest, with another gap and another ranking of the magnetic orders.", "The moments on plutonium are the spins alone, without the orbital moment, which opposes the spin and is usually as large or larger. The real moments on plutonium, and their order, may be quite different, or they may vanish. With five 5f electrons plutonium's real moment is about 1 μB at most, and with six it is zero, so a larger spin here doesn't mean a larger real moment.", "Plutonium has no stable isotope, so this crystal is radioactive.", "With spin–orbit coupling a gap in r²SCAN+rVV10 is usually too narrow, so it needn't be nearer the real one than the gap without.", "r²SCAN+rVV10 can choose the wrong magnetic order, or give one to a crystal that really has none."], "values": {"formation_energy_eV_per_atom": -0.859, "energy_above_hull_meV_per_atom": 24, "cohesive_energy_eV_per_atom": 3.06, "band_gap_eV": 0.89, "gap_is_direct": true, "least_direct_gap_eV": 0.89, "density_g_per_cm3": 2.9, "volume_Å3_per_atom": 17.76, "magnetic_order": "antiferromagnetic", "kind_of_order_is_decided_in_this_method": true, "net_moment_μB_per_formula_unit": 0.0, "formation_energy_with_spin_orbit_eV_per_atom": -0.864, "band_gap_with_spin_orbit_eV": 0.62, "dimensions_of_bonding": 0, "is_polar": false, "nearest_neighbours_Å": {"P–H": 1.4, "Pu–Cl": 2.59}, "neighbours": {"Pu": "6 Cl at 2.59 Å [PuCl₆ octahedron]", "P": "4 H at 1.40 Å", "H": "1 P at 1.40 Å", "Cl": "1 Pu at 2.59 Å"}, "lowest_mixture_of_other_formulas": [{"formula": "PH4Cl", "space_group": "P4/nmm", "share_of_atoms": 0.647, "formation_energy_eV_per_atom": -0.321, "structure_is_by_analogy": true}, {"formula": "PuCl3", "space_group": "P6_3/m", "share_of_atoms": 0.235, "formation_energy_eV_per_atom": -2.514, "structure_is_from": "the Materials Project"}, {"formula": "HCl", "space_group": "Cmc2_1", "share_of_atoms": 0.078, "formation_energy_eV_per_atom": -0.632, "structure_is_from": "the Materials Project"}, {"formula": "PCl3", "space_group": "P2_12_12_1", "share_of_atoms": 0.039, "formation_energy_eV_per_atom": -0.875, "structure_is_by_analogy": true}], "energy_above_that_mixture_meV_per_atom": 24}, "structure": {"cell": {"a": 10.65}, "sites": [["Pu", "4a", 0, 0, 0], ["P", "8c", 0.25, 0.25, 0.25], ["H", "32f", 0.3258, 0.3258, 0.3258], ["Cl", "24e", 0.2433, 0, 0]], "relaxed_in": "r²SCAN+rVV10", "before_relaxation": {"source": "a calculated one, made by putting other elements into a structure from the Materials Project or the Crystallography Open Database and relaxing it with the learned potential PET-OMat", "space_group": "Fm-3m", "cell": {"a": 10.96}, "sites": [["Pu", "4a", 0, 0, 0], ["P", "8c", 0.25, 0.25, 0.25], ["H", "32f", 0.3243, 0.3243, 0.3243], ["Cl", "24e", 0.2374, 0, 0]]}}, "notes_on_the_results": {"notes": ["The strongest bonds, judged by their lengths, form separate PuCl₆ and PH₄ groups, and the shortest contact between those is H–Cl at 2.77 Å. Between atoms other than H it is P–Cl at 3.77 Å.", "The formation energy is relative to distorted δ-Pu (not its usual form, antiferromagnetic in r²SCAN+rVV10, unlike the real metal), black P (measured enthalpies usually start from red P or else from white P, which lies higher), H₂ molecules and Cl₂ molecules.", "The spins lie 7.5 Å or more apart and hardly couple, so they would be paramagnetic at all but the lowest temperatures.", "Its gap is called direct or indirect in the zone of the magnetic cell, which is twice as large as the crystal's primitive cell and folds its bands. r²SCAN puts the filled 5f levels of plutonium too high and the empty ones too low, so the real gap may be much wider than r²SCAN's.", "A run with spin–orbit coupling can settle in several states, so it was started both afresh and from the saved density of a run without the coupling. The start from the density gives the values with the coupling, since it ended 53 meV per Pu atom below the fresh start, which had a gap of 0.52 eV. These starts can't rule out a still lower state. Each run that read the density was on the DFT code, and its time includes a repeat of the run that saved it."]}, "run_times": {"relaxation_and_ground_state": ["r²SCAN+rVV10 single point, 3 runs (17 atoms, spin-polarised): from 35 s (3×3×3 k-mesh) to 54 s (4×4×4 k-mesh, light settings) on 4 vCPUs (Intel Xeon), summing to 2.2 min.", "r²SCAN+rVV10 single point, 2 runs (34 atoms, 32 k-points, spin-polarised, light settings): 20 to 36 s each on 16 vCPUs (Intel Xeon).", "r²SCAN+rVV10 relaxation, 4 runs (spin-polarised): from 21 s (17 atoms, 128 k-points, 2 steps) to 79 s (17 atoms, 4×4×4 k-mesh, 6 steps) on 16 vCPUs (Intel Xeon), summing to 3.5 min.", "r²SCAN+rVV10 single point with band energies, 3 runs (34 atoms, spin-polarised): from 38 s (36 k-points, bands at 11 k-points) to 77 s (64 k-points, bands at 64 k-points) on 16 vCPUs (Intel Xeon), summing to 2.7 min.", "r²SCAN+rVV10+SOC single point with band energies, 4 runs (34 atoms, 36 k-points): from 4.0 min (bands at 11 k-points) to 16 min (with a search for the band edges over many further k-points) on 16 vCPUs (Intel Xeon), summing to 37 min.", "Together these used 12 vCPU-hours."]}}